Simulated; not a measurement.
{"series": "a proton's hop in amorphous Al₂O₃, towards the channel's middle, in a stack of amorphous Al₂O₃ on amorphous In₃GaZn₂O₈, by its depth at interface 1, amorphous In₃GaZn₂O₈ under amorphous Al₂O₃", "what_changes": "its depth, and with it the local bonds and strain, which differ from site to site", "about": "These values are gathered from the members' own records, and the series may have further members that aren't given here. A pair of members is compared in the methods that have both. The methods disagree on it if two put it in opposite orders, each by more than any stated margin, and it's otherwise too close to tell if one is within that margin. Signs are counted likewise. A percentage is null where the mean size is within the margin. Agreement between methods doesn't show that they're right.", "quantities": [{"quantity": "the barrier from the start, in eV", "methods_and_checks": ["Plane-wave PAW DFT, with waves that fade out about a cutoff of 510 eV and end at 561, the one k-point (¼, ¼, ¼) and 0.01 eV of Gaussian smearing. A learned potential proposed each route, and r²SCAN and HSE06 each relaxed its ends and its elastic band, unless a member's note says otherwise. The other hybrids are single points on HSE06's path, and the other functionals on r²SCAN's. Each member has its own lowest route, so the partner atoms can differ, as well as what the series changes. A route has a start and an end. Each is this route's own local minimum, with the reactants or the products side by side, and their lowest form can lie well under it. Against 10 measured activation energies of H₂'s reaction with dangling bonds and of the H's loss, with zero-point terms, HSE06 was 0.35 eV off on average (16% of their size). That missed our marks, but beat predicting no change between like cases. The others' mean misses were: HISS 0.36 eV (17%), r²SCAN 0.39 eV (18%). At the Si and Ge of a channel, its barriers counted from H₂ in the gas were on average 0.33 eV too low (21%), and its energies to free an H atom 0.48 eV too high (18%). Some of the measured barriers count from H₂ dissolved in the oxide, which could move that first error by 0.1 eV (6%) either way. Those are all in Si, SiGe, SiC or SiO₂, and no other material's, passivant's or step's energy was checked."], "members": [{"member": "at a depth of 0.4 Å (O134, which was bonded to three Al)", "note": "In HSE06 an atom over 5 Å away moves by over 0.4 Å between the ends, so the energies may include a change in the stack itself.", "HSE06": 0.04, "HISS": 0.05, "r²SCAN": 0.04}, {"member": "at a depth of 2.0 Å (O115, which was bonded to two Al and one In)", "HSE06": 1.14, "HISS": 1.22, "r²SCAN": 1.1}, {"member": "at a depth of 3.2 Å (O205, which was bonded to three Al)", "note": "In HSE06 the program warned that an end may lie above its minimum, which would make the barrier from it too low. The two paths differ in whether Ga11–O264, Zn44–O104 and Zn44–O264 change, so some of the functionals' spread may come from that.", "HSE06": 0.37, "HISS": 0.51, "r²SCAN": 0.39}, {"member": "at a depth of 5.2 Å (O79, which was bonded to four Al)", "note": "The two paths differ in whether Zn44–O264 and Zn44–O104 change, so some of the functionals' spread may come from that.", "HSE06": 0.49, "HISS": 0.52, "r²SCAN": 0.48}], "agreement": {"margin": 0.05, "all methods": {"on_each_member's_sign": {"agree": 3, "disagree": 0, "too_close_to_tell": 1}, "on_each_pair's_order": {"agree": 5, "disagree": 0, "too_close_to_tell": 1}}, "HISS against HSE06": {"on_each_member's_sign": {"agree": 3, "disagree": 0, "too_close_to_tell": 1}, "on_each_pair's_order": {"agree": 5, "disagree": 0, "too_close_to_tell": 1}, "mean_difference": 0.065, "mean_absolute_difference_as_percent_of_the_mean_size": 12.7, "mean_absolute_difference_in_changes_between_members_as_percent_of_their_mean_size": 12.9}, "r²SCAN against HSE06": {"on_each_member's_sign": {"agree": 3, "disagree": 0, "too_close_to_tell": 1}, "on_each_pair's_order": {"agree": 6, "disagree": 0}, "mean_difference": -0.0075, "mean_absolute_difference_as_percent_of_the_mean_size": 3.4, "mean_absolute_difference_in_changes_between_members_as_percent_of_their_mean_size": 5.6}}}, {"quantity": "the reverse barrier, in eV", "methods_and_checks": ["Plane-wave PAW DFT, with waves that fade out about a cutoff of 510 eV and end at 561, the one k-point (¼, ¼, ¼) and 0.01 eV of Gaussian smearing. A learned potential proposed each route, and r²SCAN and HSE06 each relaxed its ends and its elastic band, unless a member's note says otherwise. The other hybrids are single points on HSE06's path, and the other functionals on r²SCAN's. Each member has its own lowest route, so the partner atoms can differ, as well as what the series changes. A route has a start and an end. Each is this route's own local minimum, with the reactants or the products side by side, and their lowest form can lie well under it. Against 10 measured activation energies of H₂'s reaction with dangling bonds and of the H's loss, with zero-point terms, HSE06 was 0.35 eV off on average (16% of their size). That missed our marks, but beat predicting no change between like cases. The others' mean misses were: HISS 0.36 eV (17%), r²SCAN 0.39 eV (18%). At the Si and Ge of a channel, its barriers counted from H₂ in the gas were on average 0.33 eV too low (21%), and its energies to free an H atom 0.48 eV too high (18%). Some of the measured barriers count from H₂ dissolved in the oxide, which could move that first error by 0.1 eV (6%) either way. Those are all in Si, SiGe, SiC or SiO₂, and no other material's, passivant's or step's energy was checked."], "members": [{"member": "at a depth of 0.4 Å (O134, which was bonded to three Al)", "note": "In HSE06 an atom over 5 Å away moves by over 0.4 Å between the ends, so the energies may include a change in the stack itself.", "HSE06": 1.04, "HISS": 1.13, "r²SCAN": 0.96}, {"member": "at a depth of 2.0 Å (O115, which was bonded to two Al and one In)", "HSE06": 1.49, "HISS": 1.64, "r²SCAN": 1.43}, {"member": "at a depth of 3.2 Å (O205, which was bonded to three Al)", "note": "In HSE06 the program warned that an end may lie above its minimum, which would make the barrier from it too low. The two paths differ in whether Ga11–O264, Zn44–O104 and Zn44–O264 change, so some of the functionals' spread may come from that.", "HSE06": 0.13, "HISS": 0.2, "r²SCAN": 0.2}, {"member": "at a depth of 5.2 Å (O79, which was bonded to four Al)", "note": "The two paths differ in whether Zn44–O264 and Zn44–O104 change, so some of the functionals' spread may come from that.", "HSE06": 0.7, "HISS": 0.75, "r²SCAN": 0.67}], "agreement": {"margin": 0.05, "all methods": {"on_each_member's_sign": {"agree": 4, "disagree": 0}, "on_each_pair's_order": {"agree": 6, "disagree": 0}}, "HISS against HSE06": {"on_each_member's_sign": {"agree": 4, "disagree": 0}, "on_each_pair's_order": {"agree": 6, "disagree": 0}, "mean_difference": 0.09, "mean_absolute_difference_as_percent_of_the_mean_size": 10.7, "mean_absolute_difference_in_changes_between_members_as_percent_of_their_mean_size": 7.2}, "r²SCAN against HSE06": {"on_each_member's_sign": {"agree": 4, "disagree": 0}, "on_each_pair's_order": {"agree": 6, "disagree": 0}, "mean_difference": -0.025, "mean_absolute_difference_as_percent_of_the_mean_size": 7.1, "mean_absolute_difference_in_changes_between_members_as_percent_of_their_mean_size": 10.9}}}, {"quantity": "the reaction energy, in eV", "methods_and_checks": ["Plane-wave PAW DFT, with waves that fade out about a cutoff of 510 eV and end at 561, the one k-point (¼, ¼, ¼) and 0.01 eV of Gaussian smearing. A learned potential proposed each route, and r²SCAN and HSE06 each relaxed its ends and its elastic band, unless a member's note says otherwise. The other hybrids are single points on HSE06's path, and the other functionals on r²SCAN's. Each member has its own lowest route, so the partner atoms can differ, as well as what the series changes. A route has a start and an end. Each is this route's own local minimum, with the reactants or the products side by side, and their lowest form can lie well under it. Against 10 measured activation energies of H₂'s reaction with dangling bonds and of the H's loss, with zero-point terms, HSE06 was 0.35 eV off on average (16% of their size). That missed our marks, but beat predicting no change between like cases. The others' mean misses were: HISS 0.36 eV (17%), r²SCAN 0.39 eV (18%). At the Si and Ge of a channel, its barriers counted from H₂ in the gas were on average 0.33 eV too low (21%), and its energies to free an H atom 0.48 eV too high (18%). Some of the measured barriers count from H₂ dissolved in the oxide, which could move that first error by 0.1 eV (6%) either way. Those are all in Si, SiGe, SiC or SiO₂, and no other material's, passivant's or step's energy was checked."], "members": [{"member": "at a depth of 0.4 Å (O134, which was bonded to three Al)", "note": "In HSE06 an atom over 5 Å away moves by over 0.4 Å between the ends, so the energies may include a change in the stack itself.", "HSE06": -1.0, "HISS": -1.08, "r²SCAN": -0.92}, {"member": "at a depth of 2.0 Å (O115, which was bonded to two Al and one In)", "HSE06": -0.35, "HISS": -0.41, "r²SCAN": -0.32}, {"member": "at a depth of 3.2 Å (O205, which was bonded to three Al)", "note": "In HSE06 the program warned that an end may lie above its minimum, which would make the barrier from it too low. The two paths differ in whether Ga11–O264, Zn44–O104 and Zn44–O264 change, so some of the functionals' spread may come from that.", "HSE06": 0.24, "HISS": 0.31, "r²SCAN": 0.18}, {"member": "at a depth of 5.2 Å (O79, which was bonded to four Al)", "note": "The two paths differ in whether Zn44–O264 and Zn44–O104 change, so some of the functionals' spread may come from that.", "HSE06": -0.21, "HISS": -0.23, "r²SCAN": -0.2}], "agreement": {"margin": 0.05, "all methods": {"on_each_member's_sign": {"agree": 4, "disagree": 0}, "on_each_pair's_order": {"agree": 6, "disagree": 0}}, "HISS against HSE06": {"on_each_member's_sign": {"agree": 4, "disagree": 0}, "on_each_pair's_order": {"agree": 6, "disagree": 0}, "mean_difference": -0.0225, "mean_absolute_difference_as_percent_of_the_mean_size": 12.8, "mean_absolute_difference_in_changes_between_members_as_percent_of_their_mean_size": 12.7}, "r²SCAN against HSE06": {"on_each_member's_sign": {"agree": 4, "disagree": 0}, "on_each_pair's_order": {"agree": 6, "disagree": 0}, "mean_difference": 0.015, "mean_absolute_difference_as_percent_of_the_mean_size": 10.0, "mean_absolute_difference_in_changes_between_members_as_percent_of_their_mean_size": 11.4}}}]}